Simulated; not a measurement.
{"formula": "MnRuSe2", "space_group": "P-4m2", "property": "one free layer's structure and bands, and the energy to peel it off the crystal", "method": {"name": "r²SCAN+rVV10", "program": "dft", "known_error": "Layers with moments or a Hubbard U are all but untested against measurement, and in our tests of r²SCAN+rVV10 on others its exfoliation energies lay within the wide scatter of measurements for three crystals and 35% under the one measurement for a fourth, and of gapless layers only graphene has been compared, whose work function it put 0.3 eV too low."}, "notes": ["The layer's values leave out spin–orbit coupling.", "The free layer keeps the order of spins that it has within the crystal, though the crystal as a whole is antiferromagnetic, and no other was tried.", "r²SCAN can give a metal moments that the real one lacks, so the layer's may be false, and so may the bands that it has with them.", "The shortest contact between the crystal's layers is Se–Se.", "The layer was relaxed with about 14 Å of vacuum between its images, keeping its symmetry, and wasn't tested for distortions or unstable vibrations. Its cell is converged to about 0.3% by its stress, with any steps made between relaxations in fixed cells.", "The space group and the ground state are the bulk crystal's, as are the sizes of the errors in the later notes, though their warnings about the method hold for the layer too.", "The remaining notes are on the crystal's structure and ground state.", "Without a U, r²SCAN+rVV10 can turn an insulating sulfide or selenide with moments into a metal, as r²SCAN did GaV₄S₈ in our tests, though most such metals had no gap in HSE06 either.", "r²SCAN+rVV10 can give a metal moments that are too large, or that the real one lacks, and can choose the wrong order."], "caution": "The crystal's structure or ground state is in some doubt; see the notes after the results.", "values": {"exfoliation_energy_meV_per_Å2": 25.2, "exfoliation_energy_meV_per_atom": 92, "layer_band_gap_eV": 0.0, "layer_states_at_fermi_level_per_eV_per_atom": 0.38, "layer_work_function_eV": 4.47, "layer_magnetic_order": "ferrimagnetic", "layer_net_moment_μB_per_formula_unit": 1.97, "layer_thickness_between_outermost_nuclei_Å": 3.08, "layer_strain_when_freed_percent": 0.0, "layer_spacing_in_the_crystal_Å": 5.62, "shortest_contact_between_layers_Å": 3.71}, "structure": {"free_layer": {"layer_group_in_its_standard_setting": "p-4m2", "cell": {"a": 3.812, "b": 3.812, "gamma": 90.0}, "columns": ["element", "x", "y", "height_Å", "moment_within_its_sphere_μB"], "atoms": [["Mn", 0.0, 0.0, 0.0, 3.23], ["Ru", 0.5, 0.5, 0.0, -0.85], ["Se", 0.5, 0.0, -1.539, -0.13], ["Se", 0.0, 0.5, 1.539, -0.13]], "relaxed_in": "r²SCAN+rVV10"}, "bulk_crystal": {"cell": {"a": 3.812, "c": 5.62}, "sites": [["Mn", "1a", 0, 0, 0], ["Ru", "1b", 0.5, 0.5, 0], ["Se", "2g", 0, 0.5, 0.2738]], "relaxed_in": "r²SCAN+rVV10", "starting_structure": "a calculated one from the Alexandria database"}}, "ground_state": {"method": "r²SCAN+rVV10", "program": "dft", "energy_above_hull_meV_per_atom": 312, "magnetic_order": "antiferromagnetic"}, "notes_on_the_results": {"notes": ["The remaining notes are on the crystal's structure and ground state.", "The ground state leaves out spin–orbit coupling, which is strong on Ru, and can change or remove the moments, and with them the order and any gap."]}, "run_times": {"this_property": ["r²SCAN+rVV10 single point, 2 runs (8 atoms, 1,350 k-points, spin-polarised): 22 to 65 s each on 16 vCPUs (AMD EPYC).", "r²SCAN+rVV10 single point, 2 runs (4 atoms, 225 k-points, spin-polarised, cell with vacuum): 22 to 23 s each on 4 vCPUs (AMD EPYC).", "r²SCAN+rVV10 relaxation in a fixed cell, 2 runs (4 atoms, 225 k-points, spin-polarised, cell with vacuum): 12 s (2 steps) and 13 s (4 steps) on 16 vCPUs (AMD EPYC).", "r²SCAN+rVV10 single point with band energies (4 atoms, 225 k-points, bands at 111 k-points, spin-polarised, cell with vacuum): 14 s on 16 vCPUs (AMD EPYC).", "Together these used 37 vCPU-minutes."]}}